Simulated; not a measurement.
{"series": "Ions by the loss of Br from SiCl₃₋ₙBrₙ, in the gas", "what_changes": "the number of Cl ligands that Br replaces, n", "about": "These values are gathered from the members' own records, and the series may have further members that aren't given here. A pair of members is compared in the methods that have both. The methods disagree on it if two put it in opposite orders, each by more than any stated margin, and it's otherwise too close to tell if one is within that margin. Signs are counted likewise. A percentage is null where the mean size is within the margin. Agreement between methods doesn't show that they're right.", "quantities": [{"quantity": "the threshold at 0 K of dissociative attachment, with the electron on what is lost, in eV", "methods_and_checks": ["A threshold is the least energy that an electron has to bring for the parts at rest, with no barrier or resonance calculated, and a negative one means that the step gives out energy. Single points in PySCF, in a triple-zeta basis with diffuse functions (quadruple zeta for CCSD(T)), on ωB97X-D3(BJ) structures, with a shared spin–orbit shift and, unless the value is vertical, zero-point energy. A member may never have been made. Each ion has the lowest form that any start reached. Other isomers weren't searched for, and may lie lower. Thresholds of attachment aren't checked against measurements."], "members": [{"member": "e⁻ + SiCl2Br → SiCl2 + Br⁻", "ωB97M-V": -1.29, "PBE0-D3(BJ)": -0.93, "r²SCAN-D4": -0.85, "B2GP-PLYP-D3(BJ)": -1.07, "CCSD(T)": -1.2}, {"member": "e⁻ + SiClBr2 → SiClBr + Br⁻", "ωB97M-V": -1.26, "PBE0-D3(BJ)": -0.92, "r²SCAN-D4": -0.85, "B2GP-PLYP-D3(BJ)": -1.05, "CCSD(T)": -1.17}, {"member": "e⁻ + SiBr3 → SiBr2 + Br⁻", "ωB97M-V": -1.24, "PBE0-D3(BJ)": -0.9, "r²SCAN-D4": -0.84, "B2GP-PLYP-D3(BJ)": -1.03, "CCSD(T)": -1.16}], "agreement": {"margin": 0.05, "all methods": {"on_each_member's_sign": {"agree": 3, "disagree": 0}, "on_each_pair's_order": {"agree": 0, "disagree": 0, "too_close_to_tell": 3}}, "PBE0-D3(BJ) against ωB97M-V": {"on_each_member's_sign": {"agree": 3, "disagree": 0}, "on_each_pair's_order": {"agree": 0, "disagree": 0, "too_close_to_tell": 3}, "mean_difference": 0.347, "mean_absolute_difference_as_percent_of_the_mean_size": 27.4, "mean_absolute_difference_in_changes_between_members_as_percent_of_their_mean_size": null}, "r²SCAN-D4 against ωB97M-V": {"on_each_member's_sign": {"agree": 3, "disagree": 0}, "on_each_pair's_order": {"agree": 0, "disagree": 0, "too_close_to_tell": 3}, "mean_difference": 0.417, "mean_absolute_difference_as_percent_of_the_mean_size": 33.0, "mean_absolute_difference_in_changes_between_members_as_percent_of_their_mean_size": null}, "B2GP-PLYP-D3(BJ) against ωB97M-V": {"on_each_member's_sign": {"agree": 3, "disagree": 0}, "on_each_pair's_order": {"agree": 0, "disagree": 0, "too_close_to_tell": 3}, "mean_difference": 0.213, "mean_absolute_difference_as_percent_of_the_mean_size": 16.9, "mean_absolute_difference_in_changes_between_members_as_percent_of_their_mean_size": null}, "CCSD(T) against ωB97M-V": {"on_each_member's_sign": {"agree": 3, "disagree": 0}, "on_each_pair's_order": {"agree": 0, "disagree": 0, "too_close_to_tell": 3}, "mean_difference": 0.0867, "mean_absolute_difference_as_percent_of_the_mean_size": 6.9, "mean_absolute_difference_in_changes_between_members_as_percent_of_their_mean_size": null}}}, {"quantity": "the threshold at 0 K of dissociative ionisation, in eV", "methods_and_checks": ["A threshold is the least energy that an electron has to bring for the parts at rest, with no barrier or resonance calculated, and a negative one means that the step gives out energy. Single points in PySCF, in a triple-zeta basis with diffuse functions (quadruple zeta for CCSD(T)), on ωB97X-D3(BJ) structures, with a shared spin–orbit shift and, unless the value is vertical, zero-point energy. A member may never have been made. Each ion has the lowest form that any start reached. Other isomers weren't searched for, and may lie lower. The check that follows covers only the members that are marked as within it. On 16 measured thresholds of dissociative ionisation (of halomethanes, three hydrides and three carbonyls), ωB97M-V is off by a mean of 0.25 eV (2.1%), which passes the limit of 3% that was set beforehand, as do its trends."], "members": [{"member": "e⁻ + SiCl2Br → SiCl2⁺ + Br + 2 e⁻", "ωB97M-V": 11.56, "PBE0-D3(BJ)": 11.79, "r²SCAN-D4": 11.81, "B2GP-PLYP-D3(BJ)": 11.67, "CCSD(T)": 11.69}, {"member": "e⁻ + SiClBr2 → SiClBr⁺ + Br + 2 e⁻", "ωB97M-V": 11.41, "PBE0-D3(BJ)": 11.62, "r²SCAN-D4": 11.64, "B2GP-PLYP-D3(BJ)": 11.5, "CCSD(T)": 11.52}, {"member": "e⁻ + SiBr3 → SiBr2⁺ + Br + 2 e⁻", "ωB97M-V": 11.27, "PBE0-D3(BJ)": 11.47, "r²SCAN-D4": 11.48, "B2GP-PLYP-D3(BJ)": 11.35, "CCSD(T)": 11.37}], "agreement": {"margin": 0.05, "all methods": {"on_each_member's_sign": {"agree": 3, "disagree": 0}, "on_each_pair's_order": {"agree": 3, "disagree": 0}}, "PBE0-D3(BJ) against ωB97M-V": {"on_each_member's_sign": {"agree": 3, "disagree": 0}, "on_each_pair's_order": {"agree": 3, "disagree": 0}, "mean_difference": 0.213, "mean_absolute_difference_as_percent_of_the_mean_size": 1.9, "mean_absolute_difference_in_changes_between_members_as_percent_of_their_mean_size": 10.3}, "r²SCAN-D4 against ωB97M-V": {"on_each_member's_sign": {"agree": 3, "disagree": 0}, "on_each_pair's_order": {"agree": 3, "disagree": 0}, "mean_difference": 0.23, "mean_absolute_difference_as_percent_of_the_mean_size": 2.0, "mean_absolute_difference_in_changes_between_members_as_percent_of_their_mean_size": 13.8}, "B2GP-PLYP-D3(BJ) against ωB97M-V": {"on_each_member's_sign": {"agree": 3, "disagree": 0}, "on_each_pair's_order": {"agree": 3, "disagree": 0}, "mean_difference": 0.0933, "mean_absolute_difference_as_percent_of_the_mean_size": 0.8, "mean_absolute_difference_in_changes_between_members_as_percent_of_their_mean_size": 10.3}, "CCSD(T) against ωB97M-V": {"on_each_member's_sign": {"agree": 3, "disagree": 0}, "on_each_pair's_order": {"agree": 3, "disagree": 0}, "mean_difference": 0.113, "mean_absolute_difference_as_percent_of_the_mean_size": 1.0, "mean_absolute_difference_in_changes_between_members_as_percent_of_their_mean_size": 10.3}}}, {"quantity": "the threshold at 0 K of dissociative attachment, with the electron on what remains, in eV", "methods_and_checks": ["A threshold is the least energy that an electron has to bring for the parts at rest, with no barrier or resonance calculated, and a negative one means that the step gives out energy. Single points in PySCF, in a triple-zeta basis with diffuse functions (quadruple zeta for CCSD(T)), on ωB97X-D3(BJ) structures, with a shared spin–orbit shift and, unless the value is vertical, zero-point energy. A member may never have been made. Each ion has the lowest form that any start reached. Other isomers weren't searched for, and may lie lower. Thresholds of attachment aren't checked against measurements."], "members": [{"member": "e⁻ + SiCl2Br → SiCl2⁻ + Br", "ωB97M-V": 0.86, "PBE0-D3(BJ)": 1.03, "r²SCAN-D4": 1.13, "B2GP-PLYP-D3(BJ)": 1.0, "CCSD(T)": 0.9}, {"member": "e⁻ + SiClBr2 → SiClBr⁻ + Br", "ωB97M-V": 0.75, "PBE0-D3(BJ)": 0.92, "r²SCAN-D4": 1.01, "B2GP-PLYP-D3(BJ)": 0.88, "CCSD(T)": 0.77}, {"member": "e⁻ + SiBr3 → SiBr2⁻ + Br", "ωB97M-V": 0.65, "PBE0-D3(BJ)": 0.81, "r²SCAN-D4": 0.9, "B2GP-PLYP-D3(BJ)": 0.78, "CCSD(T)": 0.65}], "agreement": {"margin": 0.05, "all methods": {"on_each_member's_sign": {"agree": 3, "disagree": 0}, "on_each_pair's_order": {"agree": 3, "disagree": 0}}, "PBE0-D3(BJ) against ωB97M-V": {"on_each_member's_sign": {"agree": 3, "disagree": 0}, "on_each_pair's_order": {"agree": 3, "disagree": 0}, "mean_difference": 0.167, "mean_absolute_difference_as_percent_of_the_mean_size": 22.1, "mean_absolute_difference_in_changes_between_members_as_percent_of_their_mean_size": 4.8}, "r²SCAN-D4 against ωB97M-V": {"on_each_member's_sign": {"agree": 3, "disagree": 0}, "on_each_pair's_order": {"agree": 3, "disagree": 0}, "mean_difference": 0.26, "mean_absolute_difference_as_percent_of_the_mean_size": 34.5, "mean_absolute_difference_in_changes_between_members_as_percent_of_their_mean_size": 9.5}, "B2GP-PLYP-D3(BJ) against ωB97M-V": {"on_each_member's_sign": {"agree": 3, "disagree": 0}, "on_each_pair's_order": {"agree": 3, "disagree": 0}, "mean_difference": 0.133, "mean_absolute_difference_as_percent_of_the_mean_size": 17.7, "mean_absolute_difference_in_changes_between_members_as_percent_of_their_mean_size": 4.8}, "CCSD(T) against ωB97M-V": {"on_each_member's_sign": {"agree": 3, "disagree": 0}, "on_each_pair's_order": {"agree": 3, "disagree": 0}, "mean_difference": 0.02, "mean_absolute_difference_as_percent_of_the_mean_size": 2.7, "mean_absolute_difference_in_changes_between_members_as_percent_of_their_mean_size": 19.0}}}]}